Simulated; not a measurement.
{"formula": "C2H6BaN4O5", "space_group": "P2_1/c", "property": "band gap under pressure", "method": {"name": "r²SCAN+rVV10, from cells of slightly less and more volume with the shape and atoms relaxed, at 0 K", "program": "dft", "known_error": "In our tests of r²SCAN on nine mostly stiff crystals without moments, the gap's dE/d ln V was on average 1.0 eV from the measured one and its dE/dP 7 meV per GPa, though a soft crystal's error per GPa can be many times that."}, "notes": ["Its molecules, chains or layers are only weakly bound to one another, so the modulus, and any slope per GPa, is rough.", "The remaining notes are on the crystal's structure and ground state.", "The gap in r²SCAN+rVV10 is typically 20 to 30% too narrow, by our tests."], "caution": "Some of these results are doubtful; see the notes after them.", "structure": {"cell": {"a": 6.457, "b": 11.475, "c": 10.033, "beta": 90.98}, "sites": [["Ba", "4e", 0.0888, 0.1905, 0.0801], ["C", "4e", 0.1283, 0.5995, 0.6932], ["C", "4e", 0.1871, 0.9567, 0.3214], ["O", "4e", 0.0322, 0.6944, 0.6966], ["O", "4e", 0.1769, 0.5475, 0.5866], ["O", "4e", 0.251, 0.5787, 0.2932], ["O", "4e", 0.4084, 0.1204, 0.9079], ["O", "4e", 0.4747, 0.2465, 0.6837], ["N", "4e", 0.1995, 0.5994, 0.9384], ["N", "4e", 0.2227, 0.0705, 0.3357], ["N", "4e", 0.244, 0.5163, 0.0268], ["N", "4e", 0.2561, 0.0853, 0.466], ["H", "4e", 0.2479, 0.557, 0.1974], ["H", "4e", 0.3043, 0.5086, 0.3388], ["H", "4e", 0.4288, 0.1709, 0.8295], ["H", "4e", 0.4306, 0.6862, 0.3017], ["H", "4e", 0.4564, 0.6987, 0.8819], ["H", "4e", 0.4522, 0.5936, 0.5689]], "relaxed_in": "r²SCAN+rVV10", "starting_structure": "a measured one from the Crystallography Open Database"}, "values": {"gap_slope_with_pressure_meV_per_GPa": -14.7, "gap_slope_with_log_volume_eV": 0.44, "least_direct_gap_slope_with_log_volume_eV": 0.38, "hydrostatic_bulk_modulus_GPa": 30.2}, "ground_state": {"method": "r²SCAN+rVV10", "program": "dft", "energy_above_hull_meV_per_atom": 157, "band_gap_eV": 4.79, "magnetic_order": "none"}, "notes_on_the_results": {"notes": ["With 2% less and more volume (steps of 0.02 in ln V), and the shape and atoms relaxed, the pressure changes by +0.63 and −0.58 GPa, which is a bulk modulus of 30.2 GPa. Each 1% of volume changes a by 0.69%, b by 0.16% and c by 0.14%, and the angles too.", "The r²SCAN+rVV10 gap changes by −10 meV when squeezed and by +8 meV when stretched, so dE/d ln V is 0.44 eV and dE/dP is −14.7 meV per GPa.", "The least direct gap changes by −8 meV when squeezed and by +7 meV when stretched, so its dE/d ln V is 0.38 eV and its dE/dP is −12.5 meV per GPa.", "A slope of under 1 eV in the volume is within the method's error, so even its sign is unsure."]}, "run_times": {"this_property": ["r²SCAN+rVV10 relaxation in a fixed cell, 9 runs (72 atoms, 60 k-points): from 14 s (1 step) to 2.8 min (8 steps) on 16 vCPUs, summing to 10 min.", "r²SCAN+rVV10 single point with band energies, 3 runs (72 atoms, 12 k-points): from 26 s to 42 s (both of those: bands at 37 k-points) on 16 vCPUs (Intel Xeon), summing to 1.7 min.", "Together these used 3.2 vCPU-hours."]}}